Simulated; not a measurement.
{"formula": "MgMnGe", "space_group": "P4/nmm", "property": "orbital make-up of the electronic states", "method": {"name": "r²SCAN, with Löwdin's projections of the states", "program": "our DFT code", "known_error": "In our tests on 61 crystals, our DFT code and VASP agreed within 0.05 eV on a centre and 1 point on a share nine times in ten, but another choice of orbitals often changes a share by 10 to 60% of itself, and typically moves a centre by 0.1 eV, or by 0.3 for an early metal's d and 0.7 for a metal's p."}, "notes": ["Our DFT code projects the states on free atoms' orbitals, made orthogonal by Löwdin's method, and our own script averages over energy, so counts and shares are approximate.", "A shell's centre is the mean energy of the middle 80% of its filled states, over all its element's atoms, and its marks are the means around their 10% and 90% points. Its count includes its share of the bonds, so a formally empty shell has one too.", "Energies are from the Fermi level, and states are counted down to −12 eV, or −17 for Ge 4s and Ge 4p. A shell may have gaps between its marks, so its centre is a mean and needn't be a level. Weight in a distant band can pull a mark far out, and the centre too.", "Densities of states are of both spins, and are converged to about 5%, except beside narrow peaks and in dips. Those at the Fermi level are averaged over about 0.1 eV, so beside a steep edge they take in its tail.", "The rest of the states lies in shells that aren't named, such as most elements' outer s, or in no orbital, as between the atoms. Most metals' empty p shells aren't projected on, so their neighbours' counts and shares take in part of that weight.", "The remaining notes are on the crystal's structure and ground state.", "r²SCAN can give a metal moments that are too large, or that the real one lacks, and can choose the wrong order.", "r²SCAN's large moments on Mn made several metals' volumes over 5% too large in our tests."], "structure": {"origin_choice": 2, "cell": {"a": 4.012, "c": 6.538}, "sites": [["Mg", "2c", 0.25, 0.25, 0.3377], ["Mn", "2a", 0.75, 0.25, 0], ["Ge", "2c", 0.25, 0.25, 0.7557]], "relaxed_in": "r²SCAN", "starting_structure": "a measured one from the Crystallography Open Database"}, "values": {"filled_shells": {"Mn 3d": {"electrons_per_atom": 5.7, "centre_eV": -3.07, "lower_mark_eV": -4.5, "upper_mark_eV": -1.0}, "Ge 4s": {"electrons_per_atom": 1.6, "centre_eV": -8.9, "lower_mark_eV": -10.1, "upper_mark_eV": -4.2}, "Ge 4p": {"electrons_per_atom": 4.0, "centre_eV": -2.88, "lower_mark_eV": -5.2, "upper_mark_eV": -0.9}}, "states_at_the_fermi_level_per_eV_per_atom": 0.29, "mean_states_per_eV_per_atom_in_ranges_from_the_fermi_level": {"−1.5 to 0 eV": 0.46, "−0.3 to 0 eV": 0.32, "0 to 0.3 eV": 0.26, "0 to 1.5 eV": 0.45}, "shares_at_the_fermi_level_percent": {"Mn 3d": 56, "Ge 4p": 26, "Ge 4s": 1, "the rest": 17}, "states_at_the_fermi_level_per_eV_per_atom_of_its_element": {"Mn 3d": 0.48, "Ge 4s": 0.006, "Ge 4p": 0.23}}, "ground_state": {"method": "r²SCAN", "program": "our DFT code", "energy_above_hull_meV_per_atom": 0, "magnetic_order": "antiferromagnetic"}, "notes_on_the_results": {"notes": ["Within 1.5 eV of the Fermi level the density of states, per eV and atom and averaged over about 0.1 eV, is highest (0.76) at +1.00 eV. Within 1.5 eV of the Fermi level it is lowest (0.25) at +0.10 eV."]}, "run_times": {"this_property": ["Our DFT code, r²SCAN single point with density of states (6 atoms, 486 k-points, 2,560-point k-mesh for the density of states, spin-polarised): 38 s on 16 vCPUs (AMD EPYC)."]}}